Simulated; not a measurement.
{"formula": "AgMnTe2", "space_group": "R-3m", "property": "relaxed structure and formation energy", "method": {"name": "r²SCAN", "program": "dft", "known_error": "On magnetic metals in our tests, it missed measured formation enthalpies by 0.08 eV per atom and volumes by 2% on average. Its competing phases and elements may have used any of our builds. Put on one zero, their energies agreed within 0.13 meV per atom in nine of ten, but about one magnetic run in fifty ended in another state."}, "notes": ["A learned potential took the relaxation's first steps, and DFT finished it. No distortion of lower symmetry was looked for, except any that an order of spins or orbitals brings, so the crystal may be unstable against one.", "The values with spin–orbit coupling rest on a further run, with no atom moved and the spins started along c. All the others leave it out.", "The hull is built from a list of measured and predicted phases of these elements, in the same method. Most of those were relaxed by a learned potential and then loosely by DFT, which in a few left the potential's cell as it was.", "In our tests the cohesive energies of 22 transition metals missed by 0.4 eV per atom on average, and a compound carries its elements' errors in proportion.", "The states at the Fermi level are averaged over about 0.1 eV.", "The formation energy is relative to fcc Ag, antiferromagnetic δ-Mn (lower in r²SCAN than its usual form) and trigonal Te.", "Our list of phases has no other structure of this formula, so none was compared.", "r²SCAN can give a metal moments that are too large, or that the real one lacks, and can choose the wrong order."], "caution": "Some of these results are doubtful; see the notes after them.", "structure": {"cell": {"a": 4.071, "c": 20.572}, "sites": [["Ag", "3a", 0, 0, 0], ["Mn", "3b", 0, 0, 0.5], ["Te", "6c", 0, 0, 0.2445]], "relaxed_in": "r²SCAN", "before_relaxation": {"source": "a calculated one from the Alexandria database", "space_group": "R-3m", "cell": {"a": 4.039, "c": 20.816}, "sites": [["Ag", "3a", 0, 0, 0], ["Mn", "3b", 0, 0, 0.5], ["Te", "6c", 0, 0, 0.2429]]}}, "values": {"formation_energy_eV_per_atom": -0.302, "energy_above_hull_meV_per_atom": 41, "cohesive_energy_eV_per_atom": 2.96, "band_gap_eV": 0.0, "states_at_fermi_level_per_eV_per_atom": 0.27, "unenhanced_sommerfeld_coefficient_mJ_per_K2_per_mol_of_atoms": 0.65, "density_g_per_cm3": 7.05, "volume_Å3_per_atom": 24.6, "magnetic_order": "ferromagnetic", "kind_of_order_is_decided_in_this_method": true, "net_moment_μB_per_formula_unit": 4.01, "formation_energy_with_spin_orbit_eV_per_atom": -0.296, "band_gap_with_spin_orbit_eV": 0.0, "states_at_fermi_level_with_spin_orbit_per_eV_per_atom": 0.3, "dimensions_of_bonding": 3, "is_polar": false, "nearest_neighbours_Å": {"Mn–Te": 2.84, "Ag–Te": 2.98}, "neighbours": {"Ag": "6 Te at 2.98 Å [AgTe₆ octahedron, angles 86 to 94°]", "Mn": "6 Te at 2.84 Å [MnTe₆ octahedron]", "Te": "3 Mn at 2.84 Å and 3 Ag at 2.98 Å"}, "lowest_mixture_of_other_formulas": [{"formula": "MnTe", "space_group": "P4/nmm", "share_of_atoms": 0.5, "formation_energy_eV_per_atom": -0.607, "structure_is_from": "our own calculations"}, {"formula": "Ag2Te", "space_group": "P2_1/c", "share_of_atoms": 0.375, "formation_energy_eV_per_atom": -0.103, "structure_is_from": "our own calculations"}, {"formula": "Te", "share_of_atoms": 0.125}], "energy_above_that_mixture_meV_per_atom": 41}, "notes_on_the_results": {"notes": ["Through its 6 Te, Ag shares edges with 6 Ag and 6 Mn, and corners with 6 Mn. Through its 6 Te, Mn shares edges with 6 Ag and 6 Mn, and corners with 6 Ag.", "The MnTe in the mixture lies 49 meV per atom below its usual form, which is in space group P6_3/mmc (COD 1537607).", "The Mn ions lie on a symmetry axis and, by a rough count from the net moment, may have their d level partly filled, and no run started from a Jahn–Teller distortion that alternates from ion to ion. So r²SCAN could have missed a gap that needs such a distortion, or an order of the orbitals or charges.", "Its electrons could fill whole bands, but these overlap the next by at least 1.94 eV."]}, "run_times": {"relaxation_and_ground_state": ["The learned potential PET-OMat, first guess at the structure, which DFT may not use (4 atoms): 10 s on 4 vCPUs (AMD EPYC).", "r²SCAN single point, 5 runs (spin-polarised): from 8 s (4 atoms, 108 k-points) to 20 s (8 atoms, 256 k-points, light settings) on 4 vCPUs (Intel Xeon), summing to 66 s.", "r²SCAN single point, 6 runs (spin-polarised): from 7 s (8 atoms, 256 k-points, light settings) to 50 s (16 atoms, 512 k-points) on 16 vCPUs, summing to 2.1 min.", "r²SCAN relaxation, 4 runs (spin-polarised): from 8 s (4 atoms, 500 k-points, 5 steps) to 41 s (4 atoms, 2,048 k-points, 3 steps) on 16 vCPUs, summing to 92 s.", "r²SCAN single point with band energies, 2 runs (4 atoms, 2,048 k-points, spin-polarised): 8 s (bands at 213 k-points) and 8 s (bands at 8 k-points) on 16 vCPUs.", "r²SCAN single point with density of states (4 atoms, 1,372 k-points, spin-polarised): 17 s on 16 vCPUs (Intel Xeon).", "r²SCAN+SOC single point with density of states (4 atoms, 1,372 k-points): 40 s on 16 vCPUs (Intel Xeon).", "Together these used 83 vCPU-minutes."]}}